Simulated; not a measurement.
{"formula": "Ag3SnF7", "space_group": "Cm", "property": "phonon spectrum", "method": {"name": "harmonic phonons by finite displacements in r²SCAN", "program": "Our DFT code for the forces and phonopy 4.13 for the interpolation, with our own scripts for the force constants and sums", "known_error": "In our tests of r²SCAN, 11 of 136 crystals with a measured structure had an imaginary mode, and in 7 crystals whose lowest mode was at 20i to 73i cm⁻¹, VASP's lay within 9 cm⁻¹ of it."}, "notes": ["The force constants are from frozen waves at 6 distinct wavevectors, on a superlattice that is at least 11 Å across.", "The LO–TO splitting is from Born charges and ε∞ found by perturbation theory in our DFT code with r²SCAN.", "The optical frequencies at Γ are without the shift of the longitudinal modes.", "The zone's boundary is listed only where a wave doubles the cell.", "The dispersion's lines are in the reciprocal axes of the conventional cell, and run from Γ up to the wave that doubles the primitive cell. A point with * is interpolated, which is least sure for the lowest branches, and can make a real mode imaginary. At ζ = 0 the longitudinal modes have their shift for that direction.", "A negative frequency is an imaginary one.", "Wavevectors q are in the reciprocal axes of the conventional cell.", "The values leave out spin–orbit coupling.", "The remaining notes are on the crystal's structure and ground state.", "r²SCAN puts Cu's and Ag's filled d levels too high, so such a compound's gap is typically 1 to 2 eV too narrow, and can close.", "With spin–orbit coupling a gap in r²SCAN is usually too narrow, so it needn't be nearer the real one than the gap without."], "caution": "Some of these results are doubtful; see the notes after them.", "structure": {"cell": {"a": 7.939, "b": 7.881, "c": 5.92, "beta": 121.99}, "sites": [["Ag", "2a", 0, 0, 0], ["Ag", "4b", 0.0093, 0.2472, 0.3947], ["Sn", "2a", 0.4781, 0, 0.8682], ["F", "2a", 0.2142, 0, 0.4928], ["F", "2a", 0.3209, 0, 0.038], ["F", "2a", 0.637, 0, 0.6998], ["F", "4b", 0.178, 0.3436, 0.1707], ["F", "4b", 0.4046, 0.2462, 0.734]], "relaxed_in": "r²SCAN", "starting_structure": "a calculated one from the Alexandria database"}, "values": {"has_imaginary_modes": true, "most_imaginary_frequency_cm-1": -21, "most_imaginary_at": "q = (1, 0, 1/2)", "highest_frequency_cm-1": 571, "optical_frequencies_at_gamma_cm-1": [43, 61, 62, 69, 69, 77, 82, 97, 105, 114, 129, 140, 148, 152, 193, 226, 230, 254, 265, 267, 273, 298, 346, 374, 417, 426, 450, 454, 530, 538], "highest_longitudinal_frequency_at_gamma_cm-1": 571, "frequencies_at_zone_boundary_cm-1": {"q = (1, 0, 1/2)": [-21, 20, 29, 50, 52, 64, 71, 73, 86, 89, 109, 119, 127, 134, 143, 147, 172, 197, 210, 233, 253, 264, 276, 294, 301, 360, 373, 411, 455, 456, 465, 526, 543], "q = (0, 0, 1/2)": [-20, 33, 42, 43, 45, 60, 64, 72, 82, 92, 103, 103, 116, 135, 138, 153, 164, 201, 207, 226, 255, 261, 273, 309, 331, 333, 379, 420, 426, 466, 467, 530, 549], "q = (1/2, 1/2, 0)": [14, 29, 37, 54, 57, 64, 70, 79, 86, 88, 103, 109, 117, 137, 140, 150, 158, 198, 208, 238, 257, 259, 266, 297, 317, 354, 374, 417, 437, 455, 476, 528, 547], "q = (1/2, 1/2, 1/2)": [16, 31, 39, 47, 50, 60, 76, 81, 87, 97, 101, 105, 112, 136, 145, 149, 164, 204, 207, 229, 258, 269, 281, 291, 319, 331, 374, 425, 441, 450, 465, 527, 552], "q = (1, 0, 0)": [18, 19, 33, 44, 64, 65, 74, 77, 81, 84, 106, 108, 124, 140, 148, 152, 160, 204, 208, 248, 250, 260, 276, 295, 316, 342, 374, 424, 451, 457, 469, 524, 538]}, "dispersion_cm-1": {"(ζ, 0, 0)": {"ζ = 0": [0, 0, 0, 43, 61, 62, 69, 71, 78, 82, 101, 106, 114, 130, 140, 152, 157, 200, 226, 235, 254, 265, 267, 297, 328, 346, 377, 417, 427, 454, 478, 531, 552], "ζ = 1/2*": [30, 32, 39, 42, 56, 67, 75, 76, 83, 94, 99, 106, 114, 138, 138, 146, 161, 197, 212, 241, 256, 256, 275, 289, 330, 345, 376, 416, 438, 462, 470, 528, 546], "ζ = 1": [18, 19, 33, 44, 64, 65, 74, 77, 81, 84, 106, 108, 124, 140, 148, 152, 160, 204, 208, 248, 250, 260, 276, 295, 316, 342, 374, 424, 451, 457, 469, 524, 538]}, "(0, ζ, 0)": {"ζ = 0": [0, 0, 0, 58, 62, 63, 69, 75, 77, 83, 97, 105, 114, 129, 141, 148, 164, 193, 229, 230, 254, 267, 273, 298, 319, 351, 374, 419, 426, 450, 491, 530, 538], "ζ = 1/2*": [21, 28, 37, 44, 62, 64, 66, 81, 86, 95, 98, 106, 109, 131, 140, 155, 159, 200, 216, 241, 260, 263, 268, 299, 317, 341, 376, 423, 437, 451, 484, 527, 538], "ζ = 1": [18, 19, 33, 44, 64, 65, 74, 77, 81, 84, 106, 108, 124, 140, 148, 152, 160, 204, 208, 248, 250, 260, 276, 295, 316, 342, 374, 424, 451, 457, 469, 524, 538]}, "(0, 0, ζ)": {"ζ = 0": [0, 0, 0, 43, 61, 63, 69, 71, 78, 82, 104, 107, 114, 140, 141, 150, 152, 196, 226, 231, 262, 265, 267, 292, 337, 346, 380, 417, 428, 454, 471, 530, 548], "ζ = 1/4*": [20, 21, 32, 49, 58, 61, 62, 67, 78, 86, 99, 106, 115, 139, 141, 153, 157, 198, 215, 228, 259, 265, 271, 300, 334, 337, 380, 419, 427, 460, 469, 530, 548], "ζ = 1/2": [-20, 33, 42, 43, 45, 60, 64, 72, 82, 92, 103, 103, 116, 135, 138, 153, 164, 201, 207, 226, 255, 261, 273, 309, 331, 333, 379, 420, 426, 466, 467, 530, 549]}}, "density_of_states": {"bin_width_cm-1": 40, "percent_of_modes": [7, 16, 15, 11, 3, 8, 9, 5, 4, 3, 5, 7, 0, 6, 0], "percent_imaginary": 0.4}, "mean_frequency_cm-1": null, "zero_point_energy_meV_per_atom": null, "vibrational_entropy_J_per_K_mol_atoms": null, "isochoric_heat_capacity_J_per_K_mol_atoms": null}, "ground_state": {"method": "r²SCAN", "program": "our DFT code", "energy_above_hull_meV_per_atom": 30, "magnetic_order": "none"}, "notes_on_the_results": {"notes": ["There are imaginary modes at 2 of the 6 wavevectors that were calculated. The lowest calculated mode is 21i cm⁻¹ at q = (1, 0, 1/2). It has 60% of its kinetic energy on Ag and 35% on F. F moves furthest. So the crystal would probably distort at 0 K, unless zero-point motion prevents it. Heat can make such a structure stable, which harmonic phonons can't show.", "The sums over the modes don't count as values, since they need every mode to be real. With every imaginary mode, which is 0.4% of all, taken as a real one of the same size, the sums over the zone give a mean frequency of 216 cm⁻¹, a zero-point energy of 40.1 meV per atom, and at 298 K an entropy of 34.0 and a heat capacity of 22.1 J/(K·mol of atoms). The lowest gap in the spectrum runs from 172 to 193 cm⁻¹."]}, "run_times": {"this_property": ["Our DFT code, r²SCAN single point (11 atoms, 192 k-points): 33 s on 4 vCPUs (AMD EPYC).", "Our DFT code, r²SCAN single point, 161 runs: from 8 s (11 atoms, 192 k-points) to 27 s (22 atoms, 96 k-points) on 16 vCPUs, summing to 46 min.", "Our DFT code, r²SCAN DFPT permittivity and Born charges with their ground state (11 atoms, 144 k-points, further k-points of its own for the field's response): 47 s on 16 vCPUs (AMD EPYC).", "phonopy, phonon spectrum and thermal properties from given force constants (11 atoms): 4 s on 4 vCPUs (AMD EPYC).", "phonopy, phonon density of states from given force constants (11 atoms): 3 s on 4 vCPUs (AMD EPYC).", "phonopy, phonon dispersion from given force constants (11 atoms): 2 s on 4 vCPUs (AMD EPYC).", "Together these used 13 vCPU-hours."]}}